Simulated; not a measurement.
{"formula": "Ti7Rh4Ir2B8", "space_group": "Pm", "property": "plasma frequency and Fermi velocity", "method": {"name": "r²SCAN", "program": "The DFT code and BoltzTraP2 26.3.1", "known_error": "In our tests on 28 metals, its plasma frequencies missed the measured ones by 13% in the median and were mostly too high, most of all in the magnets Fe and FeSn, at 1.7 and 2.6 times the measured."}, "notes": ["BoltzTraP2 interpolated the bands from 1770 irreducible k-points. The sums over the Fermi surface are at 300 K, without spin–orbit coupling. The plasma frequency is Drude's, unscreened. All electrons are taken to have one mean free path λ, which isn't calculated. Correlations that make electrons heavier are left out."], "caution": "Some of these results are doubtful; see the notes after them.", "values": {"plasma_frequency_eV": 3.65, "rms_fermi_velocity_1e5_m_per_s": 3.82, "resistivity_times_mean_free_path_1e-16_ohm_m2": 15.7, "lowest_plasma_frequency_eV": 1.0, "highest_plasma_frequency_eV": 6.15, "resistivity_times_mean_free_path_along_best_axis_1e-16_ohm_m2": 5.76, "resistivity_times_mean_free_path_along_worst_axis_1e-16_ohm_m2": 121}, "structure": {"cell": {"a": 9.198, "b": 3.189, "c": 9.202, "beta": 119.96}, "sites": [["Ti", "1a", 0, 0, 0], ["Ti", "1a", 0.0854, 0, 0.3633], ["Ti", "1a", 0.275, 0, 0.9143], ["Ti", "1a", 0.3611, 0, 0.2765], ["Ti", "1a", 0.4468, 0, 0.6392], ["Ti", "1a", 0.6388, 0, 0.1929], ["Ti", "1a", 0.7238, 0, 0.5538], ["Rh", "1b", 0.0081, 0.5, 0.7673], ["Rh", "1b", 0.2053, 0.5, 0.6301], ["Rh", "1b", 0.714, 0.5, 0.7845], ["Rh", "1b", 0.8711, 0.5, 0.4339], ["Ir", "1b", 0.5167, 0.5, 0.9242], ["Ir", "1b", 0.8545, 0.5, 0.1216], ["B", "1a", 0.0282, 0, 0.6105], ["B", "1a", 0.6947, 0, 0.9442], ["B", "1b", 0.1429, 0.5, 0.2122], ["B", "1b", 0.2081, 0.5, 0.0589], ["B", "1b", 0.2969, 0.5, 0.4303], ["B", "1b", 0.4262, 0.5, 0.1231], ["B", "1b", 0.5143, 0.5, 0.4942], ["B", "1b", 0.5793, 0.5, 0.3418]], "relaxed_in": "r²SCAN", "starting_structure": "a calculated one from the Materials Project"}, "ground_state": {"method": "r²SCAN", "program": "dft", "energy_above_hull_meV_per_atom": 55, "magnetic_order": "none"}, "notes_on_the_results": {"notes": ["The plasma frequency is 6.15 eV along b, 1.08 along c and 1.00 normal to the bc plane, with a root mean square of 3.65. On their own k-mesh, these sums have 0.39 states per eV and atom at the Fermi level.", "The resistivity times λ is 5.76 × 10⁻¹⁶ Ω m² along b, 103 at 6° from c and 121 at 6° from the normal to the bc plane, with a harmonic mean of 15.7.", "Its free electrons move almost only along one direction. Such a metal often opens a gap by a Peierls distortion, which needs a larger cell or less symmetry than the relaxation allows."]}, "run_times": {"this_property": ["r²SCAN single point with band energies, 8 runs (21 atoms, 180 k-points): from 31 s (bands at 88 k-points) to 3.4 min (bands at 885 k-points) on 16 vCPUs (Intel Xeon), summing to 14 min.", "BoltzTraP2, band interpolation and Boltzmann transport, 4 runs (21 atoms, 9 bands): from 3 s (240 irreducible k-points) to 14 s (1,770 irreducible k-points) on 4 vCPUs (AMD EPYC), summing to 26 s.", "Together these used 3.7 vCPU-hours."]}}